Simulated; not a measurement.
{"formula": "KPb2P5O15", "space_group": "Pc", "property": "relaxed structure and formation energy", "method": {"name": "r²SCAN", "program": "dft", "known_error": "On oxides and halides in our tests, it missed measured formation enthalpies by 0.07 eV per atom and volumes by 1% on average. Its competing phases and elements may have used any of our builds. Put on one zero, their energies agreed within 0.13 meV per atom in nine of ten, but about one magnetic run in fifty ended in another state."}, "notes": ["A learned potential took the relaxation's first steps, and DFT finished it. No distortion of lower symmetry was looked for, except any that an order of spins or orbitals brings, so the crystal may be unstable against one.", "The values with spin–orbit coupling rest on a further run, with no atom moved. All the others leave it out. In our tests on four compounds of Pb, formation energies lay 0.12 eV per atom below measured enthalpies on average without the coupling, and 0.03 below with it.", "The hull is built from a list of measured and predicted phases of these elements, in the same method. Most of those were relaxed by a learned potential and then loosely by DFT, which in a few left the potential's cell as it was.", "Without spin–orbit coupling, which lowers free atoms of Tl, Pb, Bi and Po, the cohesive energy is too high.", "A label such as Pb1 counts that element's sites, in the structure's order.", "The formation energy is relative to bcc K, fcc Pb, black P (measured enthalpies usually start from red P or else from white P, which lies higher) and O₂ molecules.", "Our list of phases has no other structure of this formula, so none was compared.", "The gap in r²SCAN is typically 20 to 30% too narrow, by our tests.", "With spin–orbit coupling a gap in r²SCAN is usually too narrow, so it needn't be nearer the real one than the gap without."], "caution": "Some of these results are doubtful; see the notes after them.", "structure": {"cell": {"a": 8.519, "b": 7.152, "c": 13.515, "beta": 128.43}, "sites": [["K", "2a", 0.0022, 0.1399, 0.0012], ["Pb", "2a", 0.1754, 0.329, 0.361], ["Pb", "2a", 0.5906, 0.3543, 0.281], ["P", "2a", 0.0934, 0.406, 0.5957], ["P", "2a", 0.3872, 0.1459, 0.9818], ["P", "2a", 0.4222, 0.1563, 0.7801], ["P", "2a", 0.7578, 0.3585, 0.6105], ["P", "2a", 0.8073, 0.0363, 0.189], ["O", "2a", 0.1965, 0.4365, 0.1887], ["O", "2a", 0.2428, 0.2344, 0.6396], ["O", "2a", 0.2693, 0.0217, 0.4654], ["O", "2a", 0.3279, 0.214, 0.8501], ["O", "2a", 0.3745, 0.31, 0.0454], ["O", "2a", 0.4227, 0.0506, 0.2692], ["O", "2a", 0.5637, 0.3464, 0.4803], ["O", "2a", 0.6045, 0.27, 0.8331], ["O", "2a", 0.6149, 0.0889, 0.0503], ["O", "2a", 0.7857, 0.1843, 0.695], ["O", "2a", 0.8016, 0.1138, 0.2895], ["O", "2a", 0.8111, 0.4721, 0.1893], ["O", "2a", 0.9301, 0.3077, 0.5997], ["O", "2a", 0.9828, 0.0863, 0.1949], ["O", "2a", 0.9981, 0.4475, 0.461]], "relaxed_in": "r²SCAN", "before_relaxation": {"source": "a measured one from the Crystallography Open Database", "space_group": "Pc", "cell": {"a": 8.521, "b": 7.163, "c": 13.5, "beta": 128.25}, "sites": [["K", "2a", 0, 0.1407, 0], ["Pb", "2a", 0.1815, 0.3287, 0.3632], ["Pb", "2a", 0.5945, 0.36, 0.2811], ["P", "2a", 0.0926, 0.404, 0.5977], ["P", "2a", 0.387, 0.1453, 0.9816], ["P", "2a", 0.4175, 0.1536, 0.7785], ["P", "2a", 0.7582, 0.3561, 0.6146], ["P", "2a", 0.8074, 0.0408, 0.1881], ["O", "2a", 0.2004, 0.4379, 0.1897], ["O", "2a", 0.2345, 0.2298, 0.6389], ["O", "2a", 0.2716, 0.0235, 0.4644], ["O", "2a", 0.3299, 0.2133, 0.8525], ["O", "2a", 0.3727, 0.3103, 0.0451], ["O", "2a", 0.4201, 0.0512, 0.2699], ["O", "2a", 0.5685, 0.3453, 0.486], ["O", "2a", 0.5977, 0.2678, 0.826], ["O", "2a", 0.6172, 0.0884, 0.0522], ["O", "2a", 0.7904, 0.1801, 0.6939], ["O", "2a", 0.8036, 0.1175, 0.2893], ["O", "2a", 0.8049, 0.4807, 0.1932], ["O", "2a", 0.9253, 0.3133, 0.5992], ["O", "2a", 0.9811, 0.0913, 0.1917], ["O", "2a", 0.9963, 0.4443, 0.4645]]}}, "values": {"formation_energy_eV_per_atom": -2.239, "energy_above_hull_meV_per_atom": 10, "cohesive_energy_eV_per_atom": 5.11, "band_gap_eV": 4.89, "gap_is_direct": true, "least_direct_gap_eV": 4.89, "density_g_per_cm3": 4.37, "volume_Å3_per_atom": 14.02, "magnetic_order": "none", "formation_energy_with_spin_orbit_eV_per_atom": -2.206, "band_gap_with_spin_orbit_eV": 4.41, "least_direct_gap_with_spin_orbit_eV": 4.41, "dimensions_of_bonding": 3, "is_polar": true, "nearest_neighbours_Å": {"P–O": 1.48, "Pb–O": 2.44, "K–O": 2.75}, "neighbours": {"K": "10 O at 2.75 to 3.34 Å [2 more O at 3.66 to 3.76 Å]", "Pb1": "6 O at 2.46 to 2.71 Å [1 more O at 3.10 Å]", "Pb2": "8 O at 2.44 to 2.94 Å [1 more O at 3.40 Å]", "P1, P2, P3, P4 and P5": "4 O at 1.48 to 1.63 Å", "O1 and O15": "1 P at 1.49 to 1.50 Å, 2 Pb at 2.56 to 2.82 Å and 1 K at 2.91 to 3.00 Å", "O2 and O10": "2 P at 1.59 to 1.63 Å (131 to 135° apart) and 1 K at 3.18 to 3.34 Å", "O3, O5 and O11": "1 P at 1.49 to 1.50 Å, 1 Pb at 2.44 to 2.52 Å (P–O–Pb 125 to 139°) and 1 K at 2.85 to 3.09 Å", "O4, O9 and O13": "2 P at 1.59 to 1.63 Å (130 to 141° apart)", "O6": "1 P at 1.49 Å, 1 Pb at 2.55 Å (P–O–Pb 151°) and 1 K at 3.20 Å", "O7 and O12": "1 P at 1.49 Å and 2 Pb at 2.63 to 2.94 Å", "O8 and O14": "1 P at 1.48 to 1.49 Å, 1 Pb at 2.48 to 2.76 Å and 1 K at 2.75 to 2.82 Å"}, "shortest_distances_of_other_pairs_Å": {"K–P": 3.4}, "lowest_mixture_of_other_formulas": [{"formula": "PbP2O6", "space_group": "P2_1/c", "share_of_atoms": 0.587, "formation_energy_eV_per_atom": -2.188, "structure_is_from": "the Materials Project"}, {"formula": "K2PbP4O12", "space_group": "I-4", "share_of_atoms": 0.413, "formation_energy_eV_per_atom": -2.336, "structure_is_by_analogy": true}], "energy_above_that_mixture_meV_per_atom": 10}, "measured": ["Measured at an unlisted temperature: a = 8.521 Å, b = 7.163 Å, c = 13.500 Å and β = 128.25° (Abudoureheman et al., Journal of Materials Chemistry C, 2016; COD 7235118). The relaxed volume is 0.3% smaller. In the measured cell, the relaxed fractional coordinates put every atom within 0.11 Å of its measured place.", "Measured: volume 14.07 Å³/atom (296 K, diffraction)."], "notes_on_the_results": {"notes": ["Through its 6 O, Pb1 shares edges with 2 Pb, and corners with 6 P. Through its 8 O, Pb2 shares edges with 2 Pb, and corners with 8 P. Through their 4 O, P1 and P4 each share corners with 4 Pb and 2 P (P–O–P 131 to 141°). Through their 4 O, P2, P3 and P5 each share corners with 2 Pb and 2 P (P–O–P 130 to 137°). That count leaves out K.", "The relaxed crystal is itself among the listed phases, and the Materials Project or the COD lists a sample in its space group.", "No moments survive from a start with parallel spins.", "The band gap is direct, at Γ.", "Its band edges weren't searched for again with spin–orbit coupling, so its gap with that may be too wide."]}, "run_times": {"relaxation_and_ground_state": ["The learned potential PET-MAD, first guess at the structure, which DFT may not use (46 atoms): 27 s on 4 vCPUs (AMD EPYC).", "r²SCAN single point, 2 runs (46 atoms): 27 s (18 k-points, spin-polarised) and 38 s (72 k-points) on 16 vCPUs (AMD EPYC).", "r²SCAN single point (46 atoms, 12 k-points): 31 s on 4 vCPUs (AMD EPYC).", "r²SCAN relaxation (46 atoms, 18 k-points, 8 steps): 38 s on 16 vCPUs (AMD EPYC).", "r²SCAN single point with band energies, 2 runs (46 atoms, 18 k-points): 19 s (bands at 5 k-points) and 58 s (bands at 66 k-points) on 16 vCPUs.", "r²SCAN+SOC single point with band energies (46 atoms, 12 k-points, bands at 14 k-points): 67 s on 16 vCPUs (AMD EPYC).", "Together these used 70 vCPU-minutes."]}}